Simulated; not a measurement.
{"formula": "ScNiRuIn", "space_group": "Pmmm", "property": "optical response and colour of a metal", "method": {"name": "r²SCAN", "program": "dft", "known_error": "In our tests on 21 metals, its reflectance near 633 nm missed the measured one by 4 percentage points in the median, but by 19 to 28 in copper, TiN and AuAl₂, and in an earlier test by 38 in VN."}, "notes": ["The spectrum is that of independent particles, without local fields or spin–orbit coupling. The free electrons' damping isn't calculated, but taken as 0.1 eV. The transitions between bands are smeared by 0.1 eV, and their lifetimes, which would smooth peaks and dips, are left out.", "A reflectance is a flat surface's at normal incidence, and the colour is that of its mirror reflection in daylight. They and ε are means over polarisations. The film is free-standing and has that mean ε, and the sunlight is AM1.5G. The sphere is far smaller than the wavelength, and a value for a range is a mean over photon energy. The dip is the lowest clear local minimum from 390 to 750 nm, and its place is only rough.", "The lowest plasmon is taken as the first energy at which ε₁ rises through zero with an ε₂ under 2, or under 5 if that zero is sharp. The strongest peak of energy loss can lie far higher. Over 8 eV ε₁ often grazes zero, so the plasmon can be many eV wide, and another zero could have counted. Its energy hasn't been tested against measurement."], "values": {"unscreened_plasma_energy_of_free_electrons_eV": 2.88, "least_unscreened_plasma_energy_over_polarisations_eV": 2.51, "polarisation_of_plasmon_and_onset": "along a", "lowest_plasmon_eV": 13.22, "interband_onset_eV": null, "reflectance_percent": {"450 nm": 45, "550 nm": 49, "633 nm": 55, "650 nm": 56}, "permittivity_at_633_nm": {"ε1": -1.8, "ε2": 19}, "dip_in_reflectance": {"wavelength_nm": 400, "reflectance_percent": 41}, "interband_ε2": {"0.5 eV": 48, "0.75 eV": 44, "1 eV": 40, "1.25 eV": 37, "1.5 eV": 32, "2 eV": 18, "3 eV": 12, "5 eV": 9.8}, "plasmonic_quality_−ε1/ε2_at_633_nm": 0.09, "colour_CIELAB": {"L*": 76, "a*": 3, "b*": 5, "C*": 6}, "sunlight_absorbed_by_an_opaque_piece_percent": 44, "daylight_through_a_10_nm_film_percent": 28, "width_of_hyperbolic_range_eV": 0.0, "absorption_of_a_small_sphere_in_water_um2_per_um3": {"400 to 700 nm": 16, "700 to 1350 nm": 4.2}, "mean_interband_ε2_from_800_to_2500_nm": 40}, "structure": {"cell": {"a": 3.336, "b": 4.247, "c": 4.424}, "sites": [["Sc", "1a", 0, 0, 0], ["Ni", "1d", 0.5, 0, 0.5], ["Ru", "1f", 0.5, 0.5, 0], ["In", "1g", 0, 0.5, 0.5]], "relaxed_in": "r²SCAN", "starting_structure": "a calculated one from the Alexandria database"}, "ground_state": {"method": "r²SCAN", "program": "dft", "energy_above_hull_meV_per_atom": 0, "magnetic_order": "none"}, "notes_on_the_results": {"notes": ["The free electrons' plasma energy is 2.88 eV (3.4 along a, 2.7 along b and 2.5 along c). The plasmon is given for light polarised along a, where the crystal conducts best. That polarisation's ε₁ first rises through zero at 0.58 eV, but with an ε₂ of 40 that is too damped to count as a plasmon. The lowest zero that is sharp, or has little loss, is the plasmon at 13.22 eV.", "Up to 8 eV, the mean ε₂ of the transitions between bands has local peaks of 49 at 0.6 eV and 18 at 3.8 eV. For light polarised along a, the ε₂ of the transitions between bands is already over 1 at 0.3 eV, the lowest energy that is looked at, so no onset is given. A clear window, in which it stays under 1 just above the plasmon, is looked for only where the plasmon lies under 5 eV.", "At 633 nm, by axis, ε is 0.05 + 16i along a, 0.52 + 23i along b and −5.9 + 18i along c. Depending on the polarisation, it reflects 50% along a, 56% along b and 59% along c, a contrast of 10 points by the unrounded values.", "The absorption of a small sphere of it in water has no strong, clear peak between 0.5 and 5 eV, but rises to 57 μm² per μm³ by 5 eV. The sphere's plasmon needs ε₁ near −3.5 and a small ε₂.", "From 1.34 eV to 2.44 eV, ε₁ is negative for one polarisation and positive for another, and that is the widest of several such stretches. But to count as hyperbolic it has to be larger in size than ε₂ in both, and no such range is 0.05 eV wide. Within that stretch it comes nearest at 1.56 eV, where ε is −2.0 + 32i along a, 7.3 + 27i along b and −9.6 + 32i along c."]}, "run_times": {"this_property": ["r²SCAN single point with independent-particle optics (4 atoms, 882 k-points, 35 empty bands): 14 min on 4 vCPUs (AMD EPYC)."]}}